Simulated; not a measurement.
{"material": "NiZn", "space_group": "P4/mmm (123)", "method": "Plane-wave PAW DFT in our DFT code, on a perfect, fully ordered crystal, which may really be disordered, or stable only at another pressure or temperature. The main method, r²SCAN, relaxed it at 0 K within its space group, and searched its primitive cell for a lower electronic or magnetic state. Its Fermi surface is in r²SCAN, PBEsol, LAK (the meta-GGA of Lebeda, Aschebrock and Kümmel) and HSE06, all from that structure and any moments, with no further search. Spin–orbit coupling is left out unless it's named. The interpolated bands were cut into sheets at a row of energies, for a thermal mean at 295 K, and Chambers's formula was summed over the electrons' semiclassical orbits on them, without magnetic breakdown. Except in any section on phonons, the scattering isn't calculated. Every state is assumed to have either the same mean free path λ or the same relaxation time, whose size then cancels from the weak-field Hall coefficient.", "definitions": "The Hall tensor R is that of E = (R B) × J, and is negative for electrons. Its mean is a third of its trace. The Hall density is 1/|eR|, from that mean, and counts the carriers only for a single round pocket. ρλ is the resistivity times an equal path, and its mean is that of the mean conductivity. The Hall mobility is the size of the mean R over the mean resistivity, so in an anisotropic metal it mixes directions. It's left out where the anisotropy is extreme, or puts it above the mobility for every choice of axes. The ballistic conductance is per area of the named plane. x lies along a, y in the plane of a and b, and z at right angles to both.", "tests": "Our tests, as shares of a Hall tensor's largest component (or of 0.5e-10 m³/C, if that is more), for assumed scattering: in the main method, finer meshes and sheets moved about 4,000 metals' tensors at 0 K by a median 0.3%, about one in 100 by over 10%, and the worst by 56%. Our own sum over the triangles stands in for the orbits where the usual sheets failed, where ρλ differs over tenfold between directions, or where the tensors at 0 and 295 K lie very far apart. In PBEsol, VASP with BoltzTraP2 repeated 131 cells of up to 8 atoms within a median 2.5% for equal paths and 5% for equal times, though a tenth were over about 20% off, and the worst 73%. The finer settings moved the mean transverse magnetoresistance at 100 T nm by a median 0.3% of itself and up to 20%, where it's over 0.001%. HSE06's k-mesh is twice as coarse as the others', and neither it nor the phonons' meshes were tested.", "lab_check": "Our Hall coefficients missed their lab check, which was fixed beforehand for equal paths. In 15 nonmagnetic compounds at room temperature, two of them silicides and none an aluminide, the main method's differed from the measured ones by a median 59%, with one sign wrong, and 5 of 14 elements' signs were wrong too. For equal times the compounds' differed by 57%, with no sign wrong. With the phonons' own scattering they differed by 39%, with no sign wrong, in the 14 that gave a value. Most of the measurements are of films or were read off figures, and three doubtful ones were left out. Other studies of three of our worst misses, which we looked for only afterwards, differ from those used by up to tenfold and lie nearer to ours, so these figures may overstate our errors up to twofold.", "series": ["Crystals in P4/mmm with 1 Zn and 1 X in the primitive cell: Hall coefficients"], "doubts": ["Some of these results are doubtful; see the notes after them."], "with_the_phonons'_scattering": {"method": "The linearised Boltzmann equation was solved at 295 K, at each functional's own 0 K lattice and without spin–orbit coupling, with harmonic phonons and their couplings from density-functional perturbation theory. It leaves out thermal expansion, anharmonicity, defects and all other scattering. The mean free path is ρλ over the resistivity, averaged over three axes.", "by_method": {"r²SCAN": {"Hall_coefficient_1e-10_m3_C": {"field along a": -0.345, "field along c": 1.2, "mean": 0.17}, "resistivity_uohm_cm": {"along a": 4.91, "along c": 2.49, "mean": 3.71}, "mean_free_path_nm": 26.9, "Hall_mobility_cm2_V_s": 4.6, "cell_lengths_A": [2.691, 2.691, 3.193]}, "PBEsol": {"Hall_coefficient_1e-10_m3_C": {"field along a": -0.319, "field along c": 1.14, "mean": 0.169}, "resistivity_uohm_cm": {"along a": 4.79, "along c": 2.37, "mean": 3.57}, "mean_free_path_nm": 27.0, "Hall_mobility_cm2_V_s": 4.7, "cell_lengths_A": [2.666, 2.666, 3.229]}, "RPBE": {"Hall_coefficient_1e-10_m3_C": {"field along a": -0.394, "field along c": 1.16, "mean": 0.122}, "resistivity_uohm_cm": {"along a": 5.72, "along c": 2.77, "mean": 4.22}, "mean_free_path_nm": 24.2, "Hall_mobility_cm2_V_s": 2.9, "cell_lengths_A": [2.743, 2.743, 3.317]}}, "the_resistivity's_lab_check": "This method missed its lab check. At room temperature the main method differed from the measured phonon-limited resistivities of 10 compounds by a factor of 1.6 on average (7 too low). Studies of one compound can differ by 70%. It differed from 16 less certain values, most of which include defects' resistance, by a factor of 1.9 on average (15 too low)."}, "Hall_coefficient_at_295_K_for_assumed_scattering_1e-10_m3_C": {"r²SCAN": {"equal_mean_free_paths": {"field along a": -0.283, "field along c": 1.09, "mean": 0.175}, "equal_relaxation_times": {"field along a": -0.126, "field along c": 1.31, "mean": 0.354}}, "PBEsol": {"equal_mean_free_paths": {"field along a": -0.296, "field along c": 0.96, "mean": 0.123}, "equal_relaxation_times": {"field along a": -0.126, "field along c": 1.22, "mean": 0.322}}, "LAK": {"equal_mean_free_paths": {"field along a": -0.266, "field along c": 1.2, "mean": 0.224}, "equal_relaxation_times": {"field along a": -0.121, "field along c": 1.46, "mean": 0.408}}, "HSE06": {"equal_mean_free_paths": {"field along a": -0.272, "field along c": 1.43, "mean": 0.295}, "equal_relaxation_times": {"field along a": -0.22, "field along c": 1.37, "mean": 0.311}}}, "its_mean_for_equal_paths": {"sign": "All 4 methods with a value have it positive, though they share that assumption.", "range_across_methods_1e-10_m3_C": 0.172, "as_percent_of_their_mean_size": 84.0}, "from_that_mean": {"r²SCAN": {"sign": "as of holes", "Hall_density_1e22_per_cm3": 35.6, "Hall_density_per_atom": 4.12, "Hall_mobility_for_each_nm_of_path_cm2_V_s": 0.179}, "PBEsol": {"sign": "as of holes", "Hall_density_1e22_per_cm3": 50.9, "Hall_density_per_atom": 5.88, "Hall_mobility_for_each_nm_of_path_cm2_V_s": 0.127}, "LAK": {"sign": "as of holes", "Hall_density_1e22_per_cm3": 27.9, "Hall_density_per_atom": 3.23, "Hall_mobility_for_each_nm_of_path_cm2_V_s": 0.225}, "HSE06": {"sign": "as of holes", "Hall_density_1e22_per_cm3": 21.2, "Hall_density_per_atom": 2.45, "Hall_mobility_for_each_nm_of_path_cm2_V_s": 0.298}}, "by_band_in_r²SCAN_for_equal_paths": {"about": "The bands near the Fermi level, upwards in energy, but for those with next to no part. Two that a screw axis sticks together on a face of the zone count as one.", "bands": [{"percent_of_the_conductivity": 46.3, "part_of_the_mean_Hall_coefficient_1e-10_m3_C": 1.15}, {"percent_of_the_conductivity": 53.7, "part_of_the_mean_Hall_coefficient_1e-10_m3_C": -0.97}]}, "magnetoresistance": {"about": "The rise of the resistivity in a field, in % and to no finer than 0.001, for equal paths. It depends only on the field times the path. A mean is over fields and currents along x, y and z. These values have no lab check.", "transverse_mean": {"r²SCAN": {"100 T nm": 0.46, "1000 T nm": 15.0}, "PBEsol": {"100 T nm": 0.47, "1000 T nm": 16.0}, "LAK": {"100 T nm": 0.44, "1000 T nm": 15.0}, "HSE06": {"100 T nm": 0.48, "1000 T nm": 15.0}}, "longitudinal_mean": {"r²SCAN": {"100 T nm": 0.084, "1000 T nm": 2.0}, "PBEsol": {"100 T nm": 0.087, "1000 T nm": 2.1}, "LAK": {"100 T nm": 0.081, "1000 T nm": 1.8}, "HSE06": {"100 T nm": 0.089, "1000 T nm": 2.0}}, "in_r²SCAN_at_100_T_nm": {"field along x": {"current along x": 0.1, "current along y": 0.44, "current along z": 0.55}, "field along y": {"current along x": 0.44, "current along y": 0.1, "current along z": 0.55}, "field along z": {"current along x": 0.38, "current along y": 0.38, "current along z": 0.05}}}, "Fermi_surface": {"r²SCAN": {"rho_lambda_1e-16_ohm_m2": {"along a": 13.6, "along c": 6.29, "mean": 9.81}, "mean_speed_1e5_m_s": 8.37, "ballistic_conductance_1e15_S_m2": {"(001)": 1.05, "(100)": 0.682, "(110)": 0.592, "(101)": 0.781, "(111)": 0.731}}, "PBEsol": {"rho_lambda_1e-16_ohm_m2": {"along a": 13.2, "along c": 6.33, "mean": 9.69}, "mean_speed_1e5_m_s": 8.02, "ballistic_conductance_1e15_S_m2": {"(001)": 1.05, "(100)": 0.699, "(110)": 0.606, "(101)": 0.787, "(111)": 0.74}}, "LAK": {"rho_lambda_1e-16_ohm_m2": {"along a": 14.2, "along c": 6.22, "mean": 9.95}, "mean_speed_1e5_m_s": 8.33, "ballistic_conductance_1e15_S_m2": {"(001)": 1.05, "(100)": 0.659, "(110)": 0.575, "(101)": 0.776, "(111)": 0.721}}, "HSE06": {"rho_lambda_1e-16_ohm_m2": {"along a": 13.9, "along c": 6.26, "mean": 9.87}, "mean_speed_1e5_m_s": 11.3, "ballistic_conductance_1e15_S_m2": {"(001)": 1.05, "(100)": 0.672, "(110)": 0.576, "(101)": 0.778, "(111)": 0.73}}}, "at_0_K": {"Hall_coefficient_1e-10_m3_C": {"r²SCAN": {"equal_mean_free_paths": {"field along a": -0.283, "field along c": 1.1, "mean": 0.178}, "equal_relaxation_times": {"field along a": -0.128, "field along c": 1.31, "mean": 0.353}}}, "largest_change_of_a_component_with_finer_meshes_and_sheets_in_r²SCAN": {"equal_mean_free_paths": {"1e-10_m3_C": 0.001, "percent_of_the_largest_component": 0.1}, "equal_relaxation_times": {"1e-10_m3_C": 0.001, "percent_of_the_largest_component": 0.1}}}, "copper_calculated_likewise": {"Hall_coefficient_at_295_K_1e-10_m3_C": {"with_the_phonons'_scattering": {"r²SCAN": -0.399, "PBEsol": -0.389, "RPBE": -0.477}, "equal_mean_free_paths": {"r²SCAN": -0.357, "PBEsol": -0.358, "LAK": -0.35, "HSE06": -0.375}, "equal_relaxation_times": {"r²SCAN": -0.452, "PBEsol": -0.453, "LAK": -0.444, "HSE06": -0.472}}, "transverse_magnetoresistance_at_100_T_nm_percent": {"r²SCAN": 0.027, "PBEsol": 0.027, "LAK": 0.027, "HSE06": 0.028}}, "structure_in_r²SCAN": {"conventional_cell": {"lengths_A": [2.6906, 2.6906, 3.1927], "angles_deg": [90.0, 90.0, 90.0]}, "primitive_vectors_A": [[2.6906, 0.0, 0.0], [0.0, 2.6906, 0.0], [0.0, 0.0, 3.1927]], "fractional_sites": [["Ni", 0.0, 0.0, 0.0], ["Zn", 0.5, 0.5, 0.5]]}, "notes_on_the_results": {"doubts": ["In HSE06 the program warned of a possible lower state, with a gap or unpaired spins, though true metals can get that warning too. None was searched for.", "In r²SCAN its bands' parts of the mean Hall coefficient for equal paths nearly cancel, so unequal scattering could change even its sign.", "In r²SCAN its ρλ differs 2.2-fold between directions, so a polycrystal's Hall coefficient can lie far from this mean."]}, "run_times": ["r²SCAN relaxation of the crystal, with a search for lower electronic states, in our DFT code (2 atoms): 28 s on 32 vCPUs (AMD EPYC).", "r²SCAN Fermi sheets at 295 K, with their orbits in a magnetic field, in our DFT code (2 atoms): 48 s on 16 vCPUs (AMD EPYC).", "r²SCAN Fermi sheets at 0 K, with their orbits in a magnetic field, in our DFT code, 2 runs (2 atoms): 9 to 21 s each on 16 vCPUs (AMD EPYC).", "PBEsol Fermi sheets at 295 K, with their orbits in a magnetic field, in our DFT code (2 atoms): 32 s on 16 vCPUs (AMD EPYC).", "LAK Fermi sheets at 295 K, with their orbits in a magnetic field, in our DFT code (2 atoms): 40 s on 16 vCPUs (AMD EPYC 9755).", "HSE06 Fermi sheets at 295 K, with their orbits in a magnetic field, in our DFT code (2 atoms): 41 s on 16 vCPUs (Intel Xeon).", "r²SCAN phonons and their Hall coefficient, in our DFT code (2 atoms): 197 s on 32 vCPUs (AMD EPYC).", "PBEsol relaxation of the crystal, with a search for lower electronic states, in our DFT code (2 atoms): 20 s on 32 vCPUs (AMD EPYC).", "PBEsol phonons and their Hall coefficient, in our DFT code (2 atoms): 808 s on 32 vCPUs (Intel Xeon).", "RPBE relaxation of the crystal, with a search for lower electronic states, in our DFT code (2 atoms): 19 s on 32 vCPUs (AMD EPYC).", "RPBE phonons and their Hall coefficient, in our DFT code (2 atoms): 112 s on 32 vCPUs (AMD EPYC)."]}